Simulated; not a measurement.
{"formula": "Ru2B3", "space_group": "P6_3/mmc", "property": "dilute substitutional solute", "of": {"solute": "Al"}, "method": {"name": "r²SCAN supercell, relaxed in a fixed cell and corrected for its strain", "program": "dft", "known_error": "In pure non-magnetic metals, plain r²SCAN missed 22 measured heats of solution by 0.13 eV on average and up to 0.5, 32 changes of volume by 0.6 Å³ and up to 3.8, with transition metals' the worst, and 18 bindings with a vacancy by 0.07 eV and up to 0.2, and all three heats at saturation were 0.3 to 0.7 eV too high; no compound was checked."}, "notes": ["One atom of Al took the place of one of B or Ru in a supercell of 90 atoms that repeats every 8.7 Å, and the atoms were relaxed in the fixed cell. Each of three unlike sites was calculated.", "No site between the atoms was calculated. Each relaxation kept its starting symmetry, so a lower form with less would have been missed. Zero-point motion and the entropy of vibrations are left out.", "An element's sites are numbered in the order in which the structure lists them."], "caution": "Some of these results are doubtful; see the notes after them.", "values": {"replaces": "B", "site": ["B", "2c", "1/3", "2/3", 0.25], "heat_of_solution_from_its_element_eV": 1.2, "chemical_potential_of_the_replaced_atom_for_that_heat_from_its_element_eV": -0.36, "heat_of_solution_at_saturation_eV": 2.32, "change_of_volume_Å3_per_solute_atom": 9.1}, "structure": {"cell": {"a": 2.91, "c": 12.758}, "sites": [["Ru", "4f", "1/3", "2/3", 0.6399], ["B", "2c", "1/3", "2/3", 0.25], ["B", "4f", "1/3", "2/3", 0.0309]], "relaxed_in": "r²SCAN", "starting_structure": "a measured one from the Crystallography Open Database"}, "ground_state": {"method": "r²SCAN", "program": "dft", "energy_above_hull_meV_per_atom": 0, "magnetic_order": "none"}, "notes_on_the_results": {"notes": ["Its heat of solution on B1 is 1.20 eV, counted from fcc Al (space group Fm-3m). That is for the growth of the host that favours the solute most, with a chemical potential, counted from the element at 0 K, of −0.36 eV for B, in equilibrium with solid RuB (structure by analogy). It would be 1.74 eV on Ru and 1.95 eV on B2, in the growth that favours each. So those differences aren't site preferences. In a growth in which the host is poorest in B, the Al prefers the site of B1 to that of Ru by 0.95 eV. In a growth in which the host is poorest in Ru, the Al prefers the site of B1 to that of Ru by 0.26 eV. At saturation the heat on B1 is 2.32 eV, with chemical potentials, counted from the elements at 0 K, of −0.85 eV for Al and −0.09 eV for B, in equilibrium with solid RuB₂ from the Materials Project and solid Ru₄Al₃B₂ from the Materials Project. The higher that is, the less dissolves.", "Relaxing moves the nearest atoms: 6 Ru by 0.13 Å outwards on average. By the cell's stress and the host's bulk modulus, each atom of Al would swell the crystal by 9.1 Å³, or 97% of a mean atom's volume. For the fixed cell's strain, 0.06 eV has been taken off its energy there. For so large a misfit, larger cells changed the heats by up to 0.2 eV in our tests. No moment was put on the solute."]}, "run_times": {"this_property": ["Choice of a supercell: 2 s on 16 vCPUs (AMD EPYC).", "r²SCAN single point, 3 runs (10 atoms, 2,205 k-points): 12 to 17 s each on 4 vCPUs (AMD EPYC), summing to 42 s.", "r²SCAN single point, 6 runs (90 atoms): from 81 s (3×3×3 k-mesh, spin-polarised) to 3.3 min (245 k-points) on 16 vCPUs (AMD EPYC), summing to 12 min.", "r²SCAN relaxation in a fixed cell, 6 runs (90 atoms, 3×3×3 k-mesh): from 49 s to 1.8 min (both of those: 5 steps) on 16 vCPUs, summing to 6.8 min.", "Together these used 5.1 vCPU-hours.", "Its runs, timed or not, include those on the perfect crystal, but not any shared ones behind its elements' energies and its competing phases."]}}